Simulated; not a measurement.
{"material": "amorphous Si₈₆Ti₁₄ oxide", "nominal_atomic_percent": {"O": 66.67, "Si": 28.67, "Ti": 4.67}, "how_its_cells_were_made": "The learned potential PET-MAD-S 1.6 cooled 6 melts of about 100 atoms (starting temperature 4100 to 4500 K) at 90 to 99 K/ps, with its pressure corrected to DFT's, to 45% of their starting temperature, and then to 300 K in a few ps. VASP, in r²SCAN+rVV10 without spin, then relaxed each glass's atoms and volume at 0 K. Springs kept the hot anions from pairing. So fast a quench leaves more disorder than a real glass has, and the composition may really crystallise or unmix.", "cell": "Number 3 of 6. One cell's values scatter about the glass's.", "atoms_in_the_cell": {"O": 66, "Si": 28, "Ti": 5}, "structure": {"method": "A learned potential's quench, last relaxed in r²SCAN+rVV10 by our DFT code.", "cubic_cell_side_angstrom": 11.284, "positions_angstrom": {"O": [[8.99, 2.84, 4.68], [2.1, 5.38, 5.21], [8.63, 6.33, 7.22], [2.69, 4.44, 2.82], [4.98, 1.24, 10.75], [10.39, 0.11, 8.39], [8.48, 8.11, 0.37], [8.55, 8.26, 3.14], [5.21, 5.75, 10.12], [1.41, 9.82, 7.15], [10.54, 9.08, 9.07], [10.45, 1.25, 0.58], [2.64, 5.39, 7.7], [6.94, 7.56, 8.85], [6.31, 9.91, 1.33], [9.1, 10.61, 1.69], [7.34, 0.88, 6.28], [10.13, 7.46, 5.53], [8.12, 9.76, 8.05], [1.63, 1.04, 7.64], [7.3, 3.22, 2.76], [3.71, 8.75, 5.34], [3.61, 3.44, 0.47], [3.2, 6.05, 0.38], [6.19, 3.08, 7.01], [1.75, 10.05, 10.1], [5.29, 7.64, 0.66], [7.31, 4.92, 9.06], [1.57, 2.35, 1.33], [4.62, 8.84, 2.93], [0.77, 3.67, 8.28], [7.01, 0.74, 3.61], [3.55, 9.61, 0.69], [7.15, 1.41, 8.84], [11.19, 2.37, 6.17], [1.14, 4.87, 0.86], [9.01, 5.16, 3.26], [2.51, 3.11, 6.4], [4.56, 4.75, 5.91], [3.75, 10.98, 6.7], [5.73, 10.42, 5.09], [6.13, 3.5, 11.13], [3.53, 7.96, 9.99], [6.17, 10.06, 9.72], [9.21, 6.53, 9.74], [8.83, 2.81, 7.3], [0.47, 0.57, 2.79], [7.05, 4.61, 4.99], [0.47, 5.86, 3.28], [8.86, 10.77, 10.38], [8.36, 10.16, 5.06], [10.15, 4.74, 5.88], [1.18, 5.86, 9.82], [10.69, 3.14, 2.39], [5.2, 1.97, 1.94], [2.76, 7.12, 3.4], [0.07, 6.21, 7.56], [10.1, 6.02, 0.86], [1.62, 0.22, 5.11], [5.41, 2.63, 4.5], [2.17, 9.72, 3.33], [1.42, 7.83, 0.27], [5.56, 9.12, 7.32], [11.01, 9.79, 4.16], [7.66, 1.17, 0.39], [7.52, 5.65, 0.27]], "Si": [[0.12, 1.8, 1.8], [6.22, 2.09, 3.18], [1.18, 2.55, 7.16], [4.96, 2.54, 0.44], [3.27, 8.6, 3.77], [2.52, 8.91, 10.9], [4.36, 6.86, 10.88], [2.03, 5.7, 3.65], [5.8, 3.76, 5.6], [6.54, 4.91, 10.49], [8.85, 6.58, 0.03], [1.63, 6.22, 0.02], [6.66, 9.12, 8.5], [9.08, 0.39, 0.47], [9.38, 10.25, 8.94], [10.1, 6.21, 6.54], [0.99, 10.73, 3.82], [8.01, 6.34, 8.67], [2.32, 3.78, 1.37], [8.12, 4.0, 3.91], [2.15, 11.16, 6.58], [9.79, 3.18, 6.05], [7.13, 11.21, 5.01], [7.39, 2.05, 7.38], [4.7, 9.78, 6.13], [3.01, 4.65, 6.31], [1.14, 5.29, 8.34], [4.93, 9.06, 1.37]], "Ti": [[10.53, 4.98, 2.29], [9.52, 8.87, 4.54], [0.58, 10.26, 8.69], [6.57, 0.5, 10.3], [8.0, 9.19, 1.7]]}}, "density": {"method": "The volume that VASP's r²SCAN+rVV10 gave after the learned potential's quench.", "known_error": "It was 4% from the measured density (root mean square) in 45 oxide glasses and dense films.", "g_per_cm3": 2.41}, "thermal_conductivity": {"method": "Calculated by the harmonic theory of Allen and Feldman, in r²SCAN+rVV10 without spin, by our plane-wave PAW DFT code. That relaxed the cell's atoms again at its volume, to 0.003 eV/Å, and found its force constants by perturbation theory, at 500 eV and Γ. They were interpolated to 4×4×4 wavevectors, with the long-ranged forces of the Born charges. A mode's diffusivity sums its couplings to the others by the heat flux, and we gave that sum's delta function a Gaussian's standard deviation of 1.5 meV, which is four spacings of the lower half of the modes. The modes have Bose–Einstein statistics, and the structure is frozen at every temperature. Anharmonicity, the long free paths of sound waves, any electrons' heat and a film's interfaces are left out.", "known_error": "It usually reads low, and it failed its check on films. For about 55 bulk oxide glasses at room temperature, it gave a median 0.8 of the measured value, and 0.65 to 1.1 for eight in ten. About a quarter of those were measured as diffusivities, which we multiplied by our own heat capacities. For 19 oxide and nitride films the median was 0.8 too, but that range was 0.5 to 1.6, and it predicted the changes between one laboratory's films no better than assuming none. In–Zn and In–Ga–Zn oxides read 0.45 to 0.75, and no oxide of Hf or Zr could be checked. Other temperatures are nearly unchecked, and the cold values can be much lower still, as Si₃N₄'s was at 100 K.", "at_300_k_w_per_m_k": 0.875, "along_x_y_and_z_at_300_k_w_per_m_k": [0.996, 0.791, 0.838], "by_temperature_w_per_m_k": {"100 K": 0.46, "150 K": 0.623, "200 K": 0.733, "250 K": 0.814, "300 K": 0.875, "400 K": 0.961, "500 K": 1.02, "600 K": 1.05}}, "dielectric_response": {"method": "Perturbation theory in r²SCAN+rVV10 by our DFT code, on a shifted 2×2×2 mesh, with the ions' part from the harmonic modes at Γ. One soft mode can dominate that part in a cell.", "known_error": "These weren't themselves checked against measurements. In 356 oxide cells both constants were a median 2% above those of a method in VASP, whose static constant erred by about 25% against measured oxides. That one was 1.6 to 1.8 times too high for five of nine films with much La or Zr, and only 0.4 to 0.6 of the four highest measured constants, those of Nb₂O₅, SrTa₂O₆, LaLuO₃ and a bismuth borate.", "electronic_dielectric_constant": 2.41, "static_dielectric_constant": 4.62, "mean_born_charges_e": {"O": -1.7, "Si": 3.34, "Ti": 3.72}}, "run_times": ["r²SCAN+rVV10 relaxation, perturbation theory with a field and Allen–Feldman sums in our DFT code (99 atoms): 432 s on 16 vCPUs (AMD EPYC)."]}